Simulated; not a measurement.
{"step": "Mo((CH3)3CN)2(N(CH3)2)2(NH3)* → Mo((CH3)3CN)2(N(CH3)2)(NH3)* + N(CH3)2*", "face": "β-Mo₂N(001)", "about": "Part of a network of reactions for the thermal atomic layer deposition of Mo2N on itself. The slab was cut from the crystal at rev-vdW-DF2's lattice (a = 4.244, c = 7.987 Å), and is 10.3 Å thick, with its lowest 67% of atoms held and Mo and N outermost. In rev-vdW-DF2 it had the lowest surface energy of 12 endings with the film's own formula, of 8 low-index faces that aren't polar, each in its smallest cell. In rev-vdW-DF2's tests of this slab with Cl, CO and an adatom, a finer k-mesh than the energies' moved an energy of adsorption by up to 0.03 eV (1.3%), a wider cell (where the site was the same) by 0.01 eV (0.4%), and more held layers by 0.01 eV (0.6%), where the percentages are of those energies' mean size. In rev-vdW-DF2 3.5% of the bulk crystal's phonon modes are imaginary, down to 125i cm⁻¹, so it may distort, though this slab didn't. By that functional's static energies this ending would take up more N wherever the film is stable, so a lone fragment here binds to a face that would probably be partly covered. Vibrations are taken on a rigid slab, so by the reduced mass the stretch of a bond to one of its N, other than H's, can be a quarter or more too low. The film is taken to be this form of the crystal, though it may grow in another, or be amorphous.", "method": "Plane-wave PAW DFT in our DFT code. rev-vdW-DF2 made the structures and vibrations, from starts that learned potentials proposed, and r²SCAN+rVV10, optB88-vdW and RPBE are single points on those structures. optB88-vdW is close kin to rev-vdW-DF2, so their agreement shows little, and RPBE has no dispersion, so it binds large fragments too weakly. A star marks what is adsorbed. Each fragment is alone in its cell on a clean face, where a film that grows is crowded and rough. Energies are electronic, with no zero-point energy unless they say so. The slab is Mo108N54, with its lowest 108 atoms held, in a cell of 1.62 nm² by 27.5 Å, with a dipole correction. Its k-mesh is 2×2 shifted for structures and 2×2 shifted for energies, which are extrapolated from a Gaussian smearing of 0.2 eV. Each energy had a search for lower electronic states. rev-vdW-DF2's also tested for a magnet, and the other methods have spin only where it found one. Wavenumbers are with the slab held still, so by the reduced mass the stretch of a bond to one of its atoms is too low, by up to about half where that atom is much the lighter. Reactants and products are each at their lowest found, and apart, from runs that aren't among those timed here. Atoms count as bonded within 1.22 times the sum of their covalent radii plus 0.1 Å, and hollows of different stacking aren't told apart.", "search": "The learned potential PET-MAD began 18 scans and 40 guesses with the bonds half made, and refined the lowest, which it also tried at 24 other places. Another learned potential climbed from 32 copies of the lowest tops. DFT tried 4 of the lowest paths, and a lower one may exist. Moves between sites and conformers are taken to be faster than the step. One calculator jumped between all these structures, which is the likely cause of any warning on its trajectory's energy.", "known_errors": ["Against 15 barriers of small molecules on Ru, Rh, Ir and NiAl, derived from measurements (three are those of functionals that match molecular beams, one of them RPBE), the mean absolute error was 0.41 eV (46% of the mean size) in rev-vdW-DF2, 0.50 (55%) in r²SCAN+rVV10, 0.35 (39%) in optB88-vdW and 0.16 (18%) in RPBE. On average rev-vdW-DF2 put the 7 from the gas 0.56 eV (77%) too low, the 5 splittings on the surface 0.29 eV (31%) too low and the 3 recombinations 0.28 eV (22%) too high. In rev-vdW-DF2, 29 differences between them of over 0.2 eV (0.87 on average) were 58% off, and 86% had the right sign. So rev-vdW-DF2 missed our pass mark (0.2 eV and 25%, with differences under 50% off and 85% right in sign). RPBE met it. Trends between faces are barely tested. No measured case had a halogen, a precursor or a large ligand, or was on Mo or a silicide.", "In all 26 whole reactions that were checked against tabulated enthalpies (of metal halides, carbonyls and RuO₄), all four methods put the way from the gaseous precursor to the film too far uphill, by a mean 1.6 to 1.9 eV a molecule (47% to 57% of the mean size). Their spread doesn't show this error, and how it's shared among the steps is unknown.", "A random 162 steps were searched again on PET-MAD alone, about three times as hard and from another seed. In rev-vdW-DF2 its top was over 0.1 eV lower (about 14% of a typical barrier) in 24, and that much higher in 11. Only 10 of the lower ones were converged saddles that lead to the products, and those were at most 0.5 eV lower.", "As a test of the program alone, VASP made r²SCAN+rVV10 single points on the same structures for 1099 steps of smaller fragments without spin. Its barriers differed from our DFT code's by a mean 0.004 eV (0.6% of their mean size), and by at most 0.03."], "outcome": "The top is a saddle that was converged on DFT's forces, with a negative curvature along its mode. DFT relaxations from its two sides gave the structures before and after it. Those could stop at 0.05 eV/Å, so either may be a shelf and no true minimum.", "top_above_the_reactants_eV": {"rev-vdW-DF2": 0.79, "r²SCAN+rVV10": 0.85, "optB88-vdW": 0.76, "RPBE": 0.51, "range": "0.34 eV, 47% of their mean size (0.09 eV without RPBE)"}, "reaction_energy_eV": {"rev-vdW-DF2": -0.38, "r²SCAN+rVV10": -0.28, "optB88-vdW": -0.42, "RPBE": -0.97, "range": "0.69 eV, 135% of their mean size (0.14 eV without RPBE)", "signs": "agree"}, "rates": {"about": "By transition-state theory, at kT/h over the highest in free energy of the top and the two sides, with no tunnelling, diffusion or count of equivalent paths. Where two fragments meet, a constant is per site, and is to be multiplied by both coverages. The adsorbate's atoms vibrate harmonically on a rigid slab, with imaginary modes and those under 50 cm⁻¹ raised to that, which understates the entropy of what is loosely bound.", "°C": [200, 300, 400], "forward": {"rev-vdW-DF2_zero_point_change_to_the_top_eV": -0.07, "rev-vdW-DF2_prefactor_over_the_top_at_300_°C_per_s": "1.8e+13", "log10_rate_constant_per_s": {"rev-vdW-DF2": [5.5, 6.9, 7.9], "r²SCAN+rVV10": [4.9, 6.4, 7.5], "optB88-vdW": [5.9, 7.2, 8.1], "RPBE": [8.5, 9.4, 10.0], "range": [3.6, 3.0, 2.5], "range_without_RPBE": [1.0, 0.8, 0.6]}}, "backward": {"rev-vdW-DF2_zero_point_change_to_the_top_eV": 0.02, "rev-vdW-DF2_prefactor_over_the_top_at_300_°C_per_s": "3.1e+11", "log10_rate_constant_per_s": {"rev-vdW-DF2": [-1.1, 1.1, 2.6], "r²SCAN+rVV10": [-0.7, 1.4, 2.9], "optB88-vdW": [-1.2, 1.0, 2.5], "RPBE": [-4.5, -1.7, 0.2], "range": [3.8, 3.1, 2.7], "range_without_RPBE": [0.5, 0.4, 0.4]}}}, "in_rev-vdW-DF2": {"apart": {"Mo((CH3)3CN)2(N(CH3)2)2(NH3)*": "Mo to 4 Mo; N to 1 Mo (×4); H to 1 Mo", "Mo((CH3)3CN)2(N(CH3)2)(NH3)*": "Mo to 4 Mo; N to 1 Mo (×3)", "N(CH3)2*": "N to 2 Mo"}, "along_the_path": {"before": {"eV_against_the_top_on_the_structures_mesh": -0.83, "parting_Mo1–N43_Å": 2.29, "bonded": "Mo to 4 Mo; H to 1 Mo (×2); N to 1 Mo (×4)"}, "top": {"eV_against_the_top_on_the_structures_mesh": 0.0, "parting_Mo1–N43_Å": 3.66, "bonded": "Mo to 4 Mo; N to 1 Mo (×4); H to 1 Mo (×2)"}, "after": {"eV_against_the_top_on_the_structures_mesh": -0.14, "parting_Mo1–N43_Å": 4.02, "bonded": "Mo to 4 Mo; N to 1 Mo (×3); C to 1 Mo; N to 2 Mo; H to 1 Mo"}}, "at_the_top": {"bonds_to_the_slab_Å": {"Mo1–Mo(s)": [2.69, 2.82, 2.86, 3.15], "N15–Mo(s)": [2.11], "H23–Mo(s)": [2.17], "N29–Mo(s)": [2.1], "N34–Mo(s)": [2.17], "N43–Mo(s)": [2.15], "H47–Mo(s)": [2.09]}, "own_bonds_Å": {"C2–C6": 1.54, "C6–C7": 1.55, "C6–C11": 1.55, "Mo1–N15": 1.98, "C6–N15": 1.49, "C16–C20": 1.54, "C20–C21": 1.54, "C20–C25": 1.55, "Mo1–N29": 1.96, "C20–N29": 1.48, "Mo1–N34": 2.18, "C30–N34": 1.47, "N34–C35": 1.47, "C39–N43": 1.46, "N43–C44": 1.45, "Mo1–N48": 2.3}, "bader_charge_e": -1.42, "bader_charges_e": {"Mo1": 1.34, "C2": 0.03, "C6": 0.37, "C7": 0.02, "C11": -0.05, "N15": -1.12, "C16": 0.02, "C20": 0.37, "C21": -0.06, "C25": 0.01, "N29": -1.12, "C30": 0.29, "N34": -1.07, "C35": 0.3, "C39": 0.33, "N43": -1.08, "C44": 0.33, "N48": -1.01}, "work_function_eV": {"clean": 4.16, "with_it": 2.66}, "d_band_centre_of_the_bonded_atoms_when_clean_eV": -0.31, "largest_move_of_a_slab_atom_Å": 0.24, "wavenumbers_cm-1": "119i 68 77 81 90 95 99 128 135 149 151 160 164 172 195 197 203 204 213 227 230 235 248 254 258 266 275 287 289 292 301 304 313 319 339 345 349 362 366 392 396 398 410 412 479 493 502 507 521 532 555 563 572 580 591 764 769 862 874 875 892 909 913 916 927 943 947 972 981 998 1002 1005 1007 1052 1057 1089 1110 1111 1122 1123 1133 1138 1160 1168 1172 1186 1188 1188 1275 1278 1307 1310 1330 1346 1351 1358 1377 1381 1385 1396 1398 1400 1408 1413 1422 1426 1429 1432 1438 1441 1442 1447 1448 1456 1462 1478 1487 1506 1598 1602 2631 2665 2684 2758 2776 2794 2809 2832 2842 2847 2851 2853 2902 2925 2946 2947 2954 2961 2969 2982 2985 2996 3003 3004 3029 3037 3045 3069 3079 3126 3366 3473 3484", "structure_Å": "Mo1 0.00 0.00 1.81; C2 -3.87 0.89 3.03; H3 -4.77 0.75 3.66; H4 -3.26 1.68 3.48; H5 -4.23 1.24 2.04; C6 -3.10 -0.43 2.89; C7 -2.70 -0.85 4.33; H8 -1.97 -1.67 4.33; H9 -2.30 -0.01 4.90; H10 -3.60 -1.20 4.87; C11 -4.13 -1.47 2.39; H12 -4.97 -1.57 3.09; H13 -4.57 -1.05 1.45; H14 -3.71 -2.48 2.24; N15 -1.95 -0.28 1.96; C16 3.66 0.31 3.52; H17 2.99 1.02 4.03; H18 4.43 -0.01 4.24; H19 4.16 0.85 2.70; C20 2.89 -0.91 2.97; C21 3.96 -1.85 2.38; H22 3.52 -2.79 2.01; H23 4.52 -1.28 1.59; H24 4.71 -2.13 3.14; C25 2.24 -1.69 4.14; H26 1.92 -1.03 4.96; H27 2.95 -2.40 4.58; H28 1.37 -2.25 3.77; N29 1.90 -0.47 1.96; C30 -1.05 2.91 2.49; H31 -0.96 3.99 2.22; H32 -1.08 2.88 3.61; H33 -1.99 2.52 2.10; N34 0.09 2.17 1.95; C35 1.30 2.77 2.53; H36 1.39 3.83 2.19; H37 1.24 2.81 3.64; H38 2.19 2.23 2.23; C39 -1.22 -3.54 2.67; H40 -1.97 -2.81 2.37; H41 -1.70 -4.51 2.90; H42 -0.75 -3.18 3.61; N43 -0.22 -3.65 1.61; C44 0.84 -4.50 2.10; H45 0.63 -5.59 2.00; H46 1.04 -4.32 3.18; H47 1.86 -4.29 1.65; N48 0.04 0.34 4.08; H49 -0.13 -0.48 4.67; H50 -0.66 1.04 4.32; H51 0.96 0.71 4.32; Mo(s) -2.02 -0.25 -0.14; Mo(s) 2.09 -0.32 -0.12; Mo(s) 0.01 -2.46 -0.17; Mo(s) 0.08 1.80 -0.19; Mo(s) 4.31 -2.40 -0.25; Mo(s) 2.18 -4.54 -0.40"}}, "notes": ["Whatever has over nine atoms other than H is in a wider cell than the rest. Each energy is taken against its own cell's clean slab."], "doubts": ["Some of these results are doubtful; see the notes after them."], "notes_on_the_results": {"doubts": ["Mo((CH3)3CN)2(N(CH3)2)2(NH3)* had the program's warning on its electronic state: density in vacuum.", "Mo((CH3)3CN)2(N(CH3)2)(NH3)* had the program's warning on its electronic state: density in vacuum.", "The top had the program's warning on its electronic state: density in vacuum."]}, "run_times": ["a search for a fragment's poses with the learned potential PET-MAD (213 atoms): 3,154 s on 16 vCPUs (Intel Xeon).", "a search for a step's saddles with the learned potential PET-MAD (213 atoms): 5,416 s on 16 vCPUs (Intel Xeon).", "rev-vdW-DF2 search for a saddle and its ends in our DFT code, with the learned potential PET-MAD choosing the steps, 2 runs (213 atoms): 2,203 to 4,262 s each on 16 vCPUs (AMD EPYC, Intel Xeon).", "rev-vdW-DF2 relaxation of a slab in our DFT code (162 atoms): 446 s on 16 vCPUs (Intel Xeon).", "rev-vdW-DF2 single point on a slab in our DFT code, with a search for lower electronic states, 3 runs (162 to 213 atoms): 73 to 807 s each on 16 vCPUs (AMD EPYC, Intel Xeon).", "r²SCAN+rVV10 single point on a slab in our DFT code, with a search for lower electronic states, 2 runs (162 to 213 atoms): 217 to 229 s each on 16 vCPUs (AMD EPYC).", "optB88-vdW single point on a slab in our DFT code, with a search for lower electronic states, 2 runs (162 to 213 atoms): 88 to 125 s each on 16 vCPUs (AMD EPYC, Intel Xeon).", "RPBE single point on a slab in our DFT code, with a search for lower electronic states, 2 runs (162 to 213 atoms): 68 to 106 s each on 16 vCPUs (AMD EPYC).", "searches for saddles and their ends with a learned potential, and not DFT (213 atoms): 44 s on one shared H100.", "rev-vdW-DF2 force constants of an adsorbate by finite differences in our DFT code, 9 runs (213 atoms): 1,511 to 4,068 s each on 16 vCPUs (AMD EPYC, Intel Xeon)."]}